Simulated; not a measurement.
{"formula": "BaGe4O9", "space_group": "P321", "property": "point defect", "of": {"defect": "N on O's site", "site": ["O", "6g", 0.1115, 0.7868, 0.6916]}, "method": {"name": "r²SCAN supercell at one k-point, searched from several starting structures in PBEsol, corrected for its size, and set against HSE06's band edges", "program": "VASP 6.6.1, with our DFT code for the band edges and the permittivity, and pydefect 0.10.1 for the correction", "known_error": "Twenty-four acceptors' levels were 0.26 eV from measured ones on average, and mostly too deep; formation energies were 0.5 eV off for Schottky and Frenkel pairs, nearly all in halides, and a like calculation of neutral oxygen vacancies was 0.8 eV off."}, "notes": ["The remaining notes are on the crystal's structure and ground state.", "The gap in r²SCAN is typically 20 to 30% too narrow, by our tests."], "caution": "Some of these results are doubtful; see the notes after them.", "values": {"stable_charges": null, "transition_levels": null, "formation_energy_with_fermi_level_at_valence_band_top_eV": null, "formation_energy_with_fermi_level_in_mid_gap_eV": null}, "structure": {"cell": {"a": 11.649, "c": 4.755}, "sites": [["Ba", "3e", 0.332, 0, 0], ["Ge", "1a", 0, 0, 0], ["Ge", "2d", "1/3", "2/3", 0.1011], ["Ge", "3f", 0.821, 0, 0.5], ["Ge", "6g", 0.1498, 0.6625, 0.5916], ["O", "3f", 0.5179, 0, 0.5], ["O", "6g", 0.0636, 0.1518, 0.2352], ["O", "6g", 0.1115, 0.7868, 0.6916], ["O", "6g", 0.182, 0.5885, 0.8752], ["O", "6g", 0.2502, 0.5137, 0.3256]], "relaxed_in": "r²SCAN", "starting_structure": "a calculated one from the Materials Project"}, "ground_state": {"method": "r²SCAN", "program": "our DFT code", "energy_above_hull_meV_per_atom": 0, "magnetic_order": "none"}, "notes_on_the_results": {"notes": ["The perfect crystal gains by a distortion that a defect or a carrier set off in another calculation, so it is probably unstable at 0 K, and these numbers are for the undistorted form.", "Charges from +3 to −1 were calculated, in a supercell of 84 atoms whose images lie 9.5 Å apart. There, at one mean-value k-point, away from Γ, VASP relaxed 91 defect structures with PBEsol, and then, with r²SCAN, the best at each charge that the defect held. A relaxation stops, often at its first step in the second functional, once it is predicted to gain under 4 meV more in the first or 8 meV in the second, and that gain is counted. One that runs out of steps may have up to 50 meV left. The size correction (after Kumagai and Oba) uses a static permittivity of 9.8 to 12.0 by axis. Each of three sites of O had its own search through the charges. The numbers here are for the site O3, on which the defect costs least in PBEsol at a charge of −1. Of the five sites that O has, only three were calculated.", "The band edges are HSE06's, by our DFT code, 5.2 eV apart. Aligned by the mean electrostatic potential, HSE06's valence-band top lies 0.82 eV below r²SCAN's, and its conduction-band bottom 0.34 eV above r²SCAN's, whose gap is 4.04 eV with the supercell's settings. Unless it is said below, a deep level stays put while those edges move, so its depth changes by that edge's shift.", "The defect's levels aren't settled, since at a charge of +2 the whole cell rearranged. Started from the same rearrangement, the perfect supercell gains nothing that matters in PBEsol, so the rearrangement is the defect's own, and reaches too far for this cell.", "The study goes on without counting those runs of the defect, so none of the numbers below is settled. As the Fermi level rises through the gap, the defect's charge goes from +3 to +2, then 0, then −1. (+3/+2) lies 1.25 eV above the valence-band top and 3.95 eV below the conduction-band bottom. (+2/0) lies 1.78 eV above the valence-band top and 3.42 eV below the conduction-band bottom. It takes more than one electron at once (negative U), and there the charge +1 lies 0.29 eV higher. (0/−1) lies 2.61 eV above the valence-band top and 2.59 eV below the conduction-band bottom. A missing state could only deepen the acceptor level.", "At a charge of −1, it has 2 Ge at 1.78 Å, where O had 2 Ge at 1.78 Å. At a charge of 0, with one unpaired electron and 81% of the atoms' spin on one N, it has 2 Ge at 1.86 Å, where O had 2 Ge at 1.78 Å. At a charge of +2, with one unpaired electron and 92% of the atoms' spin on one N and one O, it has 1 O at 1.31 Å and 1 Ge at 1.95 Å, where O had 2 Ge at 1.78 Å (of which 1 Ge is now 2.00 Å away), and lies 1.1 Å off the site, and 2 O atoms have moved 0.6 to 0.8 Å towards the defect's site. At a charge of +3, it has 1 O at 1.22 Å, where O had 2 Ge at 1.78 Å (of which 2 Ge are now 2.04 to 2.36 Å away), and lies 1.2 Å off the site, and 2 O atoms have moved 0.6 to 0.8 Å towards the defect's site.", "Formation energy, not settled: 2.74 eV with the Fermi level in mid-gap (−2.06 eV at the valence-band top and 0.15 eV at the conduction-band bottom), under the conditions of growth that favour the defect most, with chemical potentials, counted from the elements at 0 K, of −1.03 eV for N and −2.81 eV for O, in equilibrium with elemental Ge, N₂ gas at 1000 K and 1 bar and solid BaGeO₃ from OQMD. Where the energy is below zero, the defect would form until it had moved the Fermi level.", "At a charge of −1 the defect can capture a hole from the valence-band top, which frees 2.61 eV. Its luminescence isn't settled, since its levels aren't, so these numbers are only for information. The atoms then move, by 3.2 amu^½ Å in mass-weighted distance, and give 1.17 eV to phonons, so the emission peaks at 1.44 eV. Of that relaxation, 0.40 eV is the correction for the cell's size, mostly for the ions' polarisation beyond it. The motion and its forces are only those within the cell. By the forces that set off that motion, the phonons' mean energy is 60 meV, and so the Huang–Rhys factor is 20. That makes the band 0.62 eV wide at half its height in the cold, and 0.69 eV at 300 K. The two states' parabolas cross 0.44 eV up, which is the classical barrier to capture without light. Any error in HSE06's gap passes into these energies.", "At a charge of +3 and +2 at least one starting structure didn't settle, or rearranged the whole cell, and is left out.", "The levels on the other sites are only for information, and are from r²SCAN's energies, counted from HSE06's valence-band top. On O5 it costs 0.12 eV more in mid-gap, and has (+3/+2) at 1.24 eV; (+2/+1) at 1.83 eV; (+1/0) at 1.87 eV; (0/−1) at 2.38 eV. On O4 it costs 0.32 eV more in mid-gap, and has (+3/+2) at 1.23 eV; (+2/+1) at 1.92 eV; (+1/0) at 1.97 eV; (0/−1) at 2.50 eV.", "These further numbers aren't settled. Another state at a charge of +2 isn't counted, since the whole cell rearranged. If it is counted, then by r²SCAN's own states, at +3, +2, +1, 0 and −1, (+3/+2) lies 0.90 eV above the valence-band top, and (+2/0) lies 1.95 eV above the valence-band top.", "No charge more positive than +3 was calculated, though it may reach one, so a level may be missing, and the formation energy too high. Only the nearest neighbours are listed, so longer bonds may be left out. An element's sites are numbered in the order in which the structure lists them."]}, "run_times": {"this_property": ["Our DFT code, r²SCAN single point (42 atoms, 20 k-points): 28 s on 4 vCPUs (Intel Xeon 6975P-C).", "Our DFT code, HSE06 single point with band energies (42 atoms, 16 k-points, bands at 3 k-points): 3.6 min on 16 vCPUs (AMD EPYC).", "Our DFT code, r²SCAN single point with band energies (42 atoms, 45 k-points, bands at 4 k-points): 58 s on 4 vCPUs (Intel Xeon 6975P-C).", "Our DFT code, r²SCAN DFPT Γ-point phonons, permittivity and Born charges with their ground state (42 atoms, 20 k-points, further k-points of its own for the field's response): 2.7 min on 16 vCPUs (AMD EPYC).", "pydefect, finite-size charge corrections, 96 runs: 2 to 4 s each on 4 vCPUs, summing to 3.8 min.", "Its runs, timed or not, include those on the perfect crystal, and any on an element, but not those behind its hull of competing phases."]}}